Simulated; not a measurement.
{"formula": "CsNa2BO3", "space_group": "Pmmn", "property": "effective masses", "method": {"name": "r²SCAN without spin–orbit coupling or phonons, as the bare bands' conductivity masses, averaged over each edge's carriers at 300 K", "program": "The DFT code and BoltzTraP2 26.3.1", "known_error": "We have no test on bands as narrow as its holes', whose masses depend strongly on the functional, and whose real carriers often hop as small polarons, while in our tests the electrons' masses of 12 semiconductors were 8% off HSE06's."}, "notes": ["A carrier's mass is the harmonic mean over directions.", "The distance to the next band is the least at one k-point, among the states within 0.1 eV of the edge.", "Coordinates of k are in the reciprocal axes of the conventional cell.", "The remaining notes are on the crystal's structure and ground state.", "The gap in r²SCAN is typically 20 to 30% too narrow, by our tests."], "structure": {"origin_choice": 2, "cell": {"a": 5.791, "b": 6.227, "c": 5.576}, "sites": [["Cs", "2a", 0.25, 0.25, 0.13], ["Na", "4e", 0.25, 0.5184, 0.6398], ["B", "2b", 0.25, 0.75, 0.2194], ["O", "2b", 0.25, 0.75, 0.9719], ["O", "4f", 0.544, 0.25, 0.6497]], "relaxed_in": "r²SCAN", "starting_structure": "a measured one from the Crystallography Open Database"}, "values": {"electron_mass_mₑ": 0.43, "electron_masses_by_direction_mₑ": {"along b": 0.32, "along c": 0.49, "along a": 0.55}, "electron_density_of_states_mass_mₑ": 0.44, "effective_density_of_conduction_states_at_300_K_per_cm3": 7.3e+18, "conduction_bottom_at": "Γ", "distance_to_the_next_conduction_band_eV": 1.32, "hole_mass_mₑ": 3.5, "hole_masses_by_direction_mₑ": {"along a": 1.4, "along c": 12, "along b": 21}, "hole_density_of_states_mass_mₑ": 5.7, "effective_density_of_valence_states_at_300_K_per_cm3": 3.4e+20, "valence_top_at": "zone-boundary point k = (0, 0, 0.5)", "distance_to_the_next_valence_band_eV": 0.0}, "ground_state": {"method": "r²SCAN", "program": "dft", "energy_above_hull_meV_per_atom": 0, "magnetic_order": "none"}, "run_times": {"this_property": ["r²SCAN single point with band energies (14 atoms, 54 k-points, bands at 54 k-points): 9 s on 4 vCPUs (AMD EPYC).", "r²SCAN single point with band energies, 5 runs (14 atoms, 54 k-points): from 6 s (bands at 79 k-points) to 9 s (bands at 320 k-points) on 16 vCPUs (AMD EPYC), summing to 41 s.", "BoltzTraP2, band interpolation and Boltzmann transport (14 atoms, 3 bands, 543 irreducible k-points): 18 s on 4 vCPUs (AMD EPYC).", "Together these used 13 vCPU-minutes."]}}